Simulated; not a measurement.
{"formula": "Ca2SiO4", "space_group": "C2", "property": "relaxed structure and formation energy", "method": {"name": "r²SCAN", "program": "dft", "known_error": "On oxides and halides in our tests, it missed measured formation enthalpies by 0.07 eV per atom and volumes by 1% on average. Its competing phases and elements may have used any of our builds. Put on one zero, their energies agreed within 0.13 meV per atom in nine of ten, but about one magnetic run in fifty ended in another state."}, "notes": ["A learned potential took the relaxation's first steps, and DFT finished it. No distortion of lower symmetry was looked for, except any that an order of spins or orbitals brings, so the crystal may be unstable against one.", "The hull is built from a list of measured and predicted phases of these elements, in the same method. Most of those were relaxed by a learned potential and then loosely by DFT, which in a few left the potential's cell as it was.", "A label such as Ca1 counts that element's sites, in the structure's order.", "The formation energy is relative to fcc Ca, diamond Si and O₂ molecules.", "The gap in r²SCAN is typically 20 to 30% too narrow, by our tests."], "structure": {"cell": {"a": 10.011, "b": 5.219, "c": 6.976, "beta": 93.97}, "sites": [["Ca", "2a", 0, 0, 0], ["Ca", "2b", 0, 0.0497, 0.5], ["Ca", "4c", 0.161, 0.4916, 0.1952], ["Si", "4c", 0.1695, 0.5142, 0.712], ["O", "4c", 0.0841, 0.3521, 0.8623], ["O", "4c", 0.1279, 0.8147, 0.7477], ["O", "4c", 0.1389, 0.409, 0.4973], ["O", "4c", 0.17, 0.971, 0.2242]], "relaxed_in": "r²SCAN", "before_relaxation": {"source": "a calculated one from the Alexandria database", "space_group": "C2", "cell": {"a": 10.115, "b": 5.279, "c": 7.064, "beta": 94.09}, "sites": [["Ca", "2a", 0, 0, 0], ["Ca", "2b", 0, 0.0393, 0.5], ["Ca", "4c", 0.1605, 0.4894, 0.2032], ["Si", "4c", 0.1723, 0.508, 0.7153], ["O", "4c", 0.0905, 0.3506, 0.8715], ["O", "4c", 0.1306, 0.8093, 0.7467], ["O", "4c", 0.1378, 0.3977, 0.5032], ["O", "4c", 0.1659, 0.9638, 0.2292]]}}, "values": {"formation_energy_eV_per_atom": -3.244, "energy_above_hull_meV_per_atom": 83, "cohesive_energy_eV_per_atom": 6.13, "band_gap_eV": 4.89, "gap_is_direct": true, "least_direct_gap_eV": 4.89, "density_g_per_cm3": 3.15, "volume_Å3_per_atom": 12.99, "magnetic_order": "none", "dimensions_of_bonding": 3, "is_polar": true, "nearest_neighbours_Å": {"Si–O": 1.6, "Ca–O": 2.18}, "neighbours": {"Ca1": "6 O (2 at 2.24, 2 at 2.26 and 2 at 2.45 Å)", "Ca2 and Ca3": "6 O at 2.18 to 2.73 Å [more O from 3.05 Å]", "Si": "4 O (1 at 1.60, 1 at 1.63 and 2 at 1.65 Å) [SiO₄ tetrahedron, angles 104 to 116°]", "O1 and O2": "1 Si at 1.63 to 1.65 Å and 3 Ca at 2.26 to 2.56 Å", "O3": "1 Si at 1.60 Å and 2 Ca at 2.18 and 2.34 Å", "O4": "1 Si at 1.65 Å and 4 Ca (1 at 2.24 and 3 at 2.51 to 2.73 Å)"}, "shortest_distances_of_other_pairs_Å": {"Ca–Si": 3.06, "Ca–Ca": 3.28}, "lowest_mixture_of_other_formulas": [{"formula": "Ca8Si5O18", "space_group": "Pbcn", "share_of_atoms": 0.633, "formation_energy_eV_per_atom": -3.312, "structure_is_from": "the Materials Project"}, {"formula": "Ca3SiO5", "space_group": "P-1", "share_of_atoms": 0.367, "formation_energy_eV_per_atom": -3.287, "structure_is_from": "the Materials Project"}], "energy_above_that_mixture_meV_per_atom": 59}, "measured": ["Measured on Ca2SiO4 (β, P21/c): density 3.28 g/cm³ (293 K).", "Measured on Ca2SiO4 (larnite, β, P21/c): density 3.338 g/cm³ (298 K, X-ray diffraction).", "Measured on Ca2SiO4 (β, P21/c): density 3.27 g/cm³ (298 K).", "Measured on Ca2SiO4 (β (larnite), P21/c): formation enthalpy -2255 kJ/mol, or -3.339 eV/atom (298.15 K).", "Measured on Ca2SiO4 (monoclinic, P21/c): formation enthalpy -2255.2 kJ/mol (298 K).", "Measured on Ca2SiO4 (P21/c): volume 12.36 Å³/atom (diffraction).", "Measured on Ca2SiO4 (P21/c): volume 12.32 Å³/atom (diffraction)."], "notes_on_the_results": {"notes": ["Through its 6 O, Ca1 shares faces with 2 Ca, edges with 2 Ca, and corners with 4 Ca (Ca–O–Ca 89 to 104°) and 6 Si. Through its 6 O, Ca2 shares edges with 4 Ca, and corners with 4 Ca (Ca–O–Ca 101 to 111°) and 6 Si. Through its 6 O, Ca3 shares a face with 1 Ca, edges with 2 Ca and 1 Si, and corners with 6 Ca (Ca–O–Ca 89 to 171°) and 4 Si. Through its 4 O, Si shares an edge with 1 Ca, and corners with 10 Ca.", "The crystal lies 83 meV per atom above another structure of this formula, a measured one (COD 9014595) in space group Pnma. That structure has a formation energy of −3.327 eV per atom and 13.7 Å³ per atom, and is listed with 28 atoms in its primitive cell. On its own mesh of k-points, that structure's gap is 4.8 eV in r²SCAN.", "No moments survive from a start with parallel spins.", "The band gap is direct, at Γ. The valence bands are as high at a point near k = (0.37, 0, −0.49), to within 0.01 eV. Here k is in the reciprocal axes of the conventional cell."]}, "run_times": {"relaxation_and_ground_state": ["The learned potential PET-MAD, first guess at the structure, which DFT may not use (14 atoms): 20 s on 4 vCPUs (Intel Xeon).", "r²SCAN single point (14 atoms, 60 k-points, spin-polarised): 19 s on 4 vCPUs (Intel Xeon).", "r²SCAN single point (14 atoms, 240 k-points): 8 s on 16 vCPUs (AMD EPYC).", "r²SCAN relaxation (14 atoms, 60 k-points, 5 steps): 7 s on 16 vCPUs (AMD EPYC).", "r²SCAN single point with band energies (14 atoms, 60 k-points, bands at 105 k-points): 10 s on 16 vCPUs (Intel Xeon).", "r²SCAN single point with band energies, 2 runs (14 atoms, 60 k-points): 10 s (bands at 16 k-points) and 12 s (bands at 10 k-points) on 4 vCPUs.", "Together these used 11 vCPU-minutes."]}}